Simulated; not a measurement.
{"formula": "EuC2O2N2", "space_group": "R3c", "property": "electric field gradients and quadrupole couplings", "method": {"name": "r²SCAN", "program": "dft", "known_error": "In our tests on 74 crystals, none a known magnet or with a U, 83 quadrupole couplings lay typically 10% from the measured ones, but small ones can be far off, and in four salts with nearly degenerate d orbitals Fe's Mössbauer splittings were mostly 1.6 to 3 times too large."}, "notes": ["The gradients are for atoms at rest. Vzz is the tensor's principal value of largest size. A coupling is the size of eQVzz/h, for the isotope's tabulated quadrupole moment Q (Stone, IAEA, INDC(NDS)-0833, 2021). A site's number counts its element's sites in the structure's order.", "Spin–orbit coupling is left out, which can move the gradients at and beside Eu. In our tests it moved some heavy elements' by next to nothing, and Bi's in Bi₂Se₃ by over half.", "We haven't compared a gradient at Eu with measurement, so the known error doesn't cover it.", "The gradients are those of the magnetic state, whose order, uneven filling of the orbitals or slight distortion can give a site a gradient or an asymmetry that the structure's symmetry forbids. Where it makes a site's atoms differ, the largest is given. An NQR line leaves out the hyperfine field of that order, which would split it.", "The remaining notes are on the crystal's structure and ground state.", "r²SCAN can make the volume of a compound of divalent Eu 5% too small.", "r²SCAN puts europium's filled 4f states too high, so the real gap may be much wider than r²SCAN's.", "r²SCAN can choose the wrong magnetic order, or give one to a crystal that really has none."], "caution": "Some of these results are doubtful; see the notes after them.", "structure": {"cell": {"a": 11.844, "c": 12.371}, "sites": [["Eu", "18b", 0.0036, 0.3584, 0], ["C", "18b", 0.1208, 0.0216, 0.1383], ["C", "18b", 0.1267, 0.0406, 0.8774], ["O", "18b", 0.1395, 0.4262, 0.8114], ["O", "18b", 0.1664, 0.4161, 0.5379], ["N", "18b", 0.0228, 0.1253, 0.637], ["N", "18b", 0.0424, 0.131, 0.379]], "relaxed_in": "r²SCAN", "starting_structure": "a measured one from the Crystallography Open Database"}, "values": {"sites": {"Eu": {"Vzz_1e21_V_per_m2": -16.7, "asymmetry": 0.51, "isotope": "151Eu", "quadrupole_coupling_size_MHz": 366, "highest_NQR_line_MHz": 105}, "C1": {"Vzz_1e21_V_per_m2": 2.65, "asymmetry": 0.25}, "C2": {"Vzz_1e21_V_per_m2": 2.7, "asymmetry": 0.16}, "O1": {"Vzz_1e21_V_per_m2": 12.0, "asymmetry": 0.84, "isotope": "17O", "quadrupole_coupling_size_MHz": 7.43, "highest_NQR_line_MHz": 2.02}, "O2": {"Vzz_1e21_V_per_m2": 12.0, "asymmetry": 0.95, "isotope": "17O", "quadrupole_coupling_size_MHz": 7.45, "highest_NQR_line_MHz": 1.99}, "N1": {"Vzz_1e21_V_per_m2": -5.27, "asymmetry": 1.0, "isotope": "14N", "quadrupole_coupling_size_MHz": 2.61, "highest_NQR_line_MHz": 2.61}, "N2": {"Vzz_1e21_V_per_m2": 5.33, "asymmetry": 0.9, "Vzz_axis": "at right angles to c", "isotope": "14N", "quadrupole_coupling_size_MHz": 2.64, "highest_NQR_line_MHz": 2.57}}}, "ground_state": {"method": "r²SCAN", "program": "dft", "energy_above_hull_meV_per_atom": 1, "magnetic_order": "ferromagnetic"}, "notes_on_the_results": {"notes": ["By Löwdin's projections, N1's p orbital along the axis of Vzz holds 1.52 electrons, and the two across it 1.25 each on average; N2's p orbital along the axis of Vzz holds 1.14 electrons, and the two across it 1.45 each on average. These counts move charge from anions to cations, so they compare only between sites with like neighbours, and to about 0.03 electron. In our tests such counts followed large changes of a gradient, but not always those of about 10%.", "Where the asymmetry is near 1, Vzz's sign and axis say little."]}, "run_times": {"this_property": ["r²SCAN single point with electric field gradients (42 atoms, 108 k-points, spin-polarised): 94 s on 16 vCPUs (AMD EPYC).", "r²SCAN single point (42 atoms, 108 k-points, spin-polarised): 2.0 min on 16 vCPUs (AMD EPYC).", "Together these used 58 vCPU-minutes."]}}